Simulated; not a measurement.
{"property": "capture of carriers at a defect's level", "host": "monoclinic HfO₂", "formula": "HfO2", "space_group": "P2_1/c", "defect": "N on a site of O", "symbol": "N_O", "level": "(0/-1)", "lies_on": "site 1 of O's 2 kinds (4 Hf at a mean 2.20 Å in the crystal)", "method": "Every value is calculated by DFT, and not measured, in our plane-wave PAW DFT code. Each is under its method's name: the screened hybrid HSE06; DD-r²SCAN, which is r²SCAN with a share of 1/ε∞ = 0.22 of unscreened exact exchange; the middle-range hybrid HISS; or plain r²SCAN, whose gap is too narrow. The cell has 144 sites, on r²SCAN's lattice, with one mean-value k-point and smooth cutoffs centred on 510 eV (HSE06 and HISS) and 540 eV (DD-r²SCAN and r²SCAN). Each charge's start came from a search of many sites, shapes and spins in r²SCAN and HSE06, on an earlier build. HSE06 relaxed those starts. To find two states that a downhill path joins, one charge's structure is then given the other charge and relaxed. Each method relaxed both states at those spins, and followed each along the line through the minima, with closed shells kept unpolarised. Lower electronic states were searched for at both minima's structures, and not at the other points. The points take a looser SCF tolerance than the default, which moved a test's energy by under 0.2 meV. Where the carrier leaves its orbital on the defect, the difference of the two curves is extended as a straight line. Levels have Kumagai and Oba's correction (Phys. Rev. B 89, 195205), and count from that method's own band edges. The ions beyond the cell are added, as a second vibration that a point charge displaces, to the relaxation energies, Huang–Rhys factors, light, barriers and cross-sections. Cross-sections follow Alkauskas, Yan and Van de Walle (Phys. Rev. B 90, 075202), on each method's anharmonic curves. All take HSE06's electron–phonon coupling with the bands within 26 meV of the edge, uncorrected for the cell's charge, and a point charge's Sommerfeld factor at HSE06's harmonic mean mass. That analysis is by our own code. There is no spin–orbit coupling, dispersion term, vibrational entropy or narrowing of the gap by vibrations.", "lab_check": {"result": "This kind missed most of the marks that were set before it was compared with measurements. Only its levels passed. The figures are HSE06's, mostly for Si, Ge and GaN, and no gate oxide or silicon nitride was checked.", "levels": "Passed in HSE06 and DD-r²SCAN, and missed in the other two. 55 of 57 were found, and missed by 0.13 eV on average (10% of the gap), and by up to 0.67. DD-r²SCAN's missed by 0.13, HISS's by 0.18 and r²SCAN's by 0.28. Differences within a host missed by 0.14 eV, which is 90% of their mean size, though those over 0.2 eV had the right sign in 93% of pairs. The only three in oxides (Ga₂O₃ and ZnO) were all about 0.4 eV too shallow (34 to 71% of their depth). HSE06's gaps of GaN and AlN are 8% too narrow, and the other hybrids' 5 to 16% too wide. Oxides' gaps may be further off.", "relaxation_energies": "Missed. 20 were too large by 0.17 eV on average (53% of the measured mean), as an offset and not a factor, and the other hybrids' were larger still. In GaN about 0.07 eV of that comes from how the measured ones are defined. Changes within a host were good to 28%, and those over 0.1 eV had the right sign in 96% of pairs. Ten phonon energies were 37% too low, largely as they leave out the ions beyond the cell.", "light": "Missed. All 16 energies were too low, by 0.45 eV on average (17%; DD-r²SCAN's missed by 12% and HISS's by 11%) and by up to 1.3 in ZnO, though changes over 0.2 eV within a host all had the right sign. Ten widths in GaN were within 11% on average, but their order was unreliable.", "cross_sections": "Missed badly. 30 of 44 got a value. The 16 that release under three times their relaxation energy were off by a median factor of 10, and by up to 10⁵. The other 14 were off by a median factor of about 6,000, and by up to 10¹⁰ or more, nearly all too low, as were all 7 at attractive centres.", "barriers": "Missed. The cross-sections' own had a value for only 11, which missed by 0.02 eV on average, or as much as their size. Of the 16 classical barriers on the curves, 8 were under 0.1 eV, and the rest were 0.12 to 2.3 eV. So a high barrier or a small cross-section here doesn't show that the real capture is slow."}, "known_error": "A random sample, of 69 levels of 25 defects, was repeated in HSE06 in a cell about twice as large, at one k-point. In gaps over 2 eV the levels moved by 0.3% of the gap on average, the relaxation energies by 1.5% of their mean and the barriers by 5% of theirs. In narrower gaps those were 1.3%, 7% and 27%, the last mostly in a few cases. Cross-sections typically moved under twofold, but at worst by over 10⁵ (in Ge). By the later, fuller set of those repeats, about one in nine distances between the minima, and one in seven Huang–Rhys factors, moved by 10% or more. Searching 26 crossings in all coordinates changed their barriers by about 20% of their mean, and lowered 5 by over 0.1 eV. In a small cell, VASP's HSE06 repeated 172 sums of the two relaxation energies to 0.3% of their mean in the wider gaps, and to 0.5% in the narrower. In one more it ended in another electronic state, and was 55% higher. A barrier that rests on an extended curve is rough. Searching 61 defects again, with three times the random moves, found a lower state at 7 of their 183 stable charges (4%).", "definitions": "Q is the mass-weighted distance along the straight line from the higher charge's minimum (x = 0) to the lower's (x = 1). A charge's relaxation energy is its energy at the other's structure above its own minimum. Its phonon energy is from the cell's curvature along Q about that minimum, and its Huang–Rhys factor counts the phonons in its relaxation. A barrier on the curves is the least classical energy at which the two states meet, with the carrier at its band's edge. Tunnelling or a crossing off the line can make a real activation energy far lower, and a repulsive centre's field adds to it. Marcus's is (released − λ)²/4λ, for the mean relaxation energy λ, where the two are within twofold. A capture is inverted if it releases more than the final charge's relaxation energy. Light's energies are vertical ones, between the level and that band's edge. They're given where they lie in the gap and both charges keep the carrier on the defect, and don't show that it glows. A width is at half height, for a Gaussian. It takes one vibration along the line for all those in the cell, and so is narrower than they would give wherever soft and stiff ones both take part. A cross-section is for direct capture by many phonons alone, into one final structure, and is the coefficient over √(3kT/m), with the density-of-states mass. It leaves out capture through excited or hydrogen-like states, other vibrations, Auger capture and light, so a real one can be far larger. The carrier is taken to be in its band, though many oxides trap holes by themselves. A host's atom between the sites, with an empty site beside it, has sometimes just swung aside by about 1 Å, with its bonds whole. A small v is a vacancy.", "notes_with_values_in_HSE06_unless_they_name_another_method": ["In this host HSE06 traps a hole with no defect, about 0.11 eV from its band's edge. So a defect binds one only by as much as its level is deeper than that.", "Some of these results are doubtful; see the notes after them."], "band_gap_eV": {"HSE06": 5.72, "DD-r²SCAN": 6.58, "HISS": 6.58, "r²SCAN": 4.59}, "level_above_valence_band_eV": {"HSE06": 1.46, "DD-r²SCAN": 1.99, "HISS": 2.09, "r²SCAN": 0.79}, "distance_between_the_minima_u½Å": {"HSE06": 3.1, "DD-r²SCAN": 3.17, "HISS": 3.25, "r²SCAN": 2.87}, "longest_move_of_an_atom_Å": {"HSE06": 0.17, "DD-r²SCAN": 0.17, "HISS": 0.18, "r²SCAN": 0.15}, "part_of_each_relaxation_energy_from_ions_beyond_the_cell_eV": 0.28, "states": [{"charge": 0, "net_spin_μB": 1, "structure_in_HSE06": "One N lies on a 4-fold site of O, with 4 Hf at 2.15 to 2.46 Å and 5 O at 2.59 to 2.73 Å.", "relaxation_is_a_rough_one_from_an_extended_curve_in": "r²SCAN", "relaxation_energy_eV": {"HSE06": 1.1, "DD-r²SCAN": 1.19, "HISS": 1.27, "r²SCAN": 0.93}, "phonon_energy_meV": {"HSE06": 27, "DD-r²SCAN": 27, "HISS": 27, "r²SCAN": 26}, "Huang_Rhys_factor": {"HSE06": 34.0, "DD-r²SCAN": 37.0, "HISS": 40.0, "r²SCAN": 28.0}}, {"charge": -1, "net_spin_μB": 0, "structure_in_HSE06": "One N lies on a 4-fold site of O, with 4 Hf at 2.10 to 2.17 Å and 4 O at 2.57 to 2.71 Å.", "relaxation_energy_eV": {"HSE06": 1.29, "DD-r²SCAN": 1.35, "HISS": 1.42, "r²SCAN": 1.16}, "phonon_energy_meV": {"HSE06": 32, "DD-r²SCAN": 32, "HISS": 32, "r²SCAN": 32}, "Huang_Rhys_factor": {"HSE06": 35.0, "DD-r²SCAN": 37.0, "HISS": 39.0, "r²SCAN": 31.0}}], "electron_capture": {"reaction": "N_O(0) + e⁻ → N_O(-1)", "centre": "neutral", "energy_released_eV": {"HSE06": 4.26, "DD-r²SCAN": 4.59, "HISS": 4.48, "r²SCAN": 3.8}, "Marcus's_barrier_eV": {"HSE06": 1.96, "DD-r²SCAN": 2.17, "HISS": 1.82, "r²SCAN": 1.82}, "emitted_light_eV": {"HSE06": 2.97, "DD-r²SCAN": 3.24, "HISS": 3.06, "r²SCAN": 2.64}, "its_width_at_0_K_eV": {"HSE06": 0.54, "DD-r²SCAN": 0.55, "HISS": 0.56, "r²SCAN": 0.53}, "absorbed_light_that_frees_the_carrier_eV": {"HSE06": 5.36, "DD-r²SCAN": 5.78, "HISS": 5.75}, "doubts_on_the_cross_section": "In HSE06 the capture releases over three times its relaxation energy, where one vibration gives far too little, and other routes usually take over.", "direct_multiphonon_cross_section_at_300_K_cm²": {"HSE06": "under 1e-24", "DD-r²SCAN": "under 1e-24", "HISS": "under 1e-24", "r²SCAN": "under 1e-24"}, "in_HSE06": {"coupling_eV_per_u½Å": 0.022, "coupling_taken_at": "N_O(-1)", "Sommerfeld_factor_at_300_K": 1.0}}, "hole_capture": {"reaction": "N_O(-1) + h⁺ → N_O(0)", "centre": "attractive", "energy_released_eV": {"HSE06": 1.46, "DD-r²SCAN": 1.99, "HISS": 2.09, "r²SCAN": 0.79}, "barrier_rests_on_an_extended_curve_in": "HSE06 and r²SCAN", "barrier_on_the_curves_eV": {"HSE06": 0.04, "r²SCAN": 0.01}, "Marcus's_barrier_eV": {"HSE06": 0.01, "DD-r²SCAN": 0.1, "HISS": 0.1, "r²SCAN": 0.02}, "emitted_light_eV": {"HSE06": 0.36, "DD-r²SCAN": 0.8, "HISS": 0.82}, "its_width_at_0_K_eV": {"DD-r²SCAN": 0.5, "HISS": 0.52}, "absorbed_light_that_frees_the_carrier_eV": {"HSE06": 2.75, "DD-r²SCAN": 3.34, "HISS": 3.52, "r²SCAN": 1.94}, "doubts_on_the_cross_section": "With the coupling at N_O(-1) instead, HSE06 gives 1e-16 cm². An attractive centre often captures much faster through its hydrogen-like states.", "direct_multiphonon_cross_section_at_300_K_cm²": {"HSE06": 1.8e-15, "DD-r²SCAN": 6.4e-17, "HISS": 7.4e-17, "r²SCAN": 3.1e-15}, "its_range_among_the_hybrids_in_decades": 1.4, "in_HSE06": {"coupling_eV_per_u½Å": 0.0028, "coupling_taken_at": "N_O(0)", "Sommerfeld_factor_at_300_K": 15.0, "coefficient_at_300_K_cm³_per_s": 1.2e-08, "cross_section_cm²": {"150 K": 3e-15, "450 K": 1.4e-15}, "its_activation_energy_near_300_K_eV": -0.02}}, "agreement_between_methods": {"the_level_lies": {"in the gap's lower half": "HSE06, DD-r²SCAN, HISS and r²SCAN"}, "the_lower_barrier_on_the_curves_is": {"the hole's": "HSE06, DD-r²SCAN, HISS and r²SCAN"}, "the_electron's_capture_is": {"inverted": "HSE06, DD-r²SCAN, HISS and r²SCAN"}, "the_hole's_capture_is": {"inverted": "HSE06, DD-r²SCAN and HISS", "not inverted": "r²SCAN"}, "range_of_λ_among_the_hybrids_as_percent_of_its_mean": 12}, "atoms_in_HSE06": {"orbital_that_takes_the_carrier": "By Löwdin's projections at x = 0.5 and one k-point, which can make like atoms differ, it has 59% on N1 (mostly p) and 7% on Hf4 (mostly d), and 1% on the half of the atoms that is furthest from the defect.", "bonds_and_near_distances_that_change_most_Å_from_0_to_-1": ["Hf4–N1 2.460 → 2.171", "Hf4–O7 2.016 → 2.100", "Hf5–O3 2.268 → 2.193", "Hf6–O1 2.084 → 2.016", "Hf1–O6 2.133 → 2.200", "Hf3–O8 2.062 → 2.121"], "columns": "atom | place at x = 0, in Å from the defect's middle | move to x = 1, in Å | moments at x = 0 and 1, in μB | Bader charges likewise", "nearest_atoms": ["N1 | 0.00 0.00 0.00 | -0.10 0.07 -0.11 | 0.66 0.00 | -1.34 -1.79", "Hf1 | 0.56 1.57 1.34 | -0.03 -0.07 -0.06 | 0.02 0.00 | 2.73 2.72", "Hf3 | 0.98 -1.49 -1.30 | -0.04 0.06 0.05 | 0.02 0.00 | 2.75 2.73", "Hf4 | -1.27 1.14 -1.77 | 0.07 -0.06 0.08 | 0.06 0.00 | 2.75 2.72", "O1 | -2.37 -0.38 -0.99 | -0.10 0.00 -0.02 | 0.04 0.00 | -1.35 -1.36", "O6 | 1.31 2.20 3.24 | -0.01 -0.01 -0.01 | 0.00 0.00 | -1.36 -1.36", "O7 | -2.96 2.21 -2.03 | 0.01 -0.01 0.04 | 0.01 0.00 | -1.35 -1.36", "O8 | 2.17 -3.02 -2.01 | -0.01 0.03 0.00 | 0.00 0.00 | -1.36 -1.37", "Hf5 | -1.67 4.13 0.89 | 0.01 -0.01 0.00 | 0.00 0.00 | 2.77 2.77", "Hf6 | -4.11 -1.48 -1.28 | -0.02 -0.01 0.01 | 0.00 0.00 | 2.77 2.76"]}, "curves_in_HSE06": {"columns": "x | Q in u½Å | the cell's energy in eV above its own minimum, of N_O(0) | of N_O(-1). Brackets mark a point that the curve leaves out, as one charge's electrons are changing their state there or before it, and a dash one that wasn't obtained.", "points": ["-1.80 | -5.59 | 2.602 | 6.734", "-1.32 | -4.10 | 1.400 | 4.793", "-0.86 | -2.68 | 0.598 | 3.204", "-0.41 | -1.28 | 0.138 | 1.924", "0.00 | 0.00 | 0.000 | 1.006", "0.25 | 0.77 | 0.051 | 0.583", "0.50 | 1.55 | 0.204 | 0.268", "0.75 | 2.32 | 0.460 | 0.069", "1.00 | 3.10 | 0.819 | 0.000", "1.36 | 4.21 | (1.452) | 0.159", "1.69 | 5.23 | – | 0.626", "2.00 | 6.21 | – | 1.432", "2.31 | 7.16 | – | 2.641"]}, "host_crystal": {"primitive_cell_Å": ["5.1136 0.0000 -0.0068", "0.0000 5.1816 0.0000", "-0.8647 0.0000 5.2237"], "supercell_matrix": [[-1, 2, -1], [1, 2, 1], [2, -1, -1]], "nearest_image_Å": 12.4, "means_over_directions_in_r²SCAN": {"optical_permittivity": 4.55, "static_permittivity": 17.6, "mean_longitudinal_optical_phonon_meV": 83}, "masses_of_one_band_and_valley_in_HSE06": {"electron": {"density_of_states": 1.6, "harmonic_mean": 1.3}, "hole": {"density_of_states": 3.1, "harmonic_mean": 2.7}}}, "notes_on_the_results": {"notes_with_values_in_HSE06_unless_they_name_another_method": ["This N_O(0) lies 0.14 eV above the lowest that was found at that charge, which lies on site 2 of O's 2 kinds (3 Hf at a mean 2.08 Å in the crystal). The level between the two charges' lowest states, which needs a change of site, is at 1.60 eV from the valence band's edge.", "N_O(0) is never the lowest charge (a negative U), by at least 0.13 eV: +2 and -1 are equal at 1.73 eV from the valence band's edge, though their lowest states and its own aren't all on one kind of site."]}, "run_times": ["HSE06 relaxation and search for lower electronic states in our DFT code, 4 runs (144 atoms): 29 to 50 s each on one H100.", "HSE06 in our DFT code: both charges' relaxations, the points of both curves, and the searches for lower electronic states (144 atoms): 238 s on one H100.", "HSE06 relaxation of the perfect supercell, and band edges in the primitive cell, in our DFT code (144 atoms): 19 s on one H200.", "HSE06 electron–phonon couplings with the band edges in our DFT code (144 atoms): 182 s on one H100.", "DD-r²SCAN in our DFT code: both charges' relaxations, the points of both curves, and the searches for lower electronic states (144 atoms): 311 s on one H100.", "DD-r²SCAN relaxation of the perfect supercell, and band edges in the primitive cell, in our DFT code (144 atoms): 17 s on one H200.", "HISS in our DFT code: both charges' relaxations, the points of both curves, and the searches for lower electronic states (144 atoms): 350 s on one H100.", "HISS relaxation of the perfect supercell, and band edges in the primitive cell, in our DFT code (144 atoms): 49 s on one H200.", "r²SCAN in our DFT code: both charges' relaxations, the points of both curves, and the searches for lower electronic states (144 atoms): 920 s on 32 vCPUs (Intel Xeon).", "r²SCAN relaxation of the perfect supercell, and band edges in the primitive cell, in our DFT code (144 atoms): 20 s on 32 vCPUs (AMD EPYC)."]}